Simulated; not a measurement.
{"formula": "Cd7ZnTe8", "space_group": "F-43m", "property": "surface energy and band edges", "of": {"face": "(1 0 0)", "termination": "half a plane of Cd, with 4 Te at 1.65 Å beneath it as cut"}, "method": {"name": "r²SCAN+rVV10 on a slab, with HSE06 for the band edges that are marked so", "program": "dft", "known_error": "In our tests on ten faces, ionisation energies were on average 0.4 eV off in HSE06 and 0.8 in r²SCAN, and up to 1.1 and 1.7 too low (MgO), and seven faces' affinities 0.3 and 0.4 eV off on average, and up to 0.9 and 1.2; the surface energy is untested."}, "notes": ["The cut leaves half of one plane on each side, and a face that ends in a whole plane can have very different values.", "The cut breaks 9.6 Cd–Te (2.81 to 2.83 Å) bonds per nm², for the two new faces together.", "The slab is bare and stoichiometric. A learned potential (PET-OMat) chose its cut and starting positions, from which r²SCAN+rVV10 relaxed it, with its middle held. A reconstruction may have been missed.", "The remaining notes are on the crystal's structure and ground state.", "Without spin–orbit coupling, a narrow gap in r²SCAN+rVV10 of a compound of Sb, Te, Hg or Tl can be too wide as well as too narrow.", "With spin–orbit coupling a gap in r²SCAN+rVV10 is usually too narrow, so it needn't be nearer the real one than the gap without."], "caution": "Some of these results are doubtful; see the notes after them.", "values": {"surface_energy_J_per_m2": 0.46, "ionisation_energy_eV": 5.27, "electron_affinity_eV": 4.08, "ionisation_energy_hse06_eV": 5.48, "electron_affinity_hse06_eV": 3.88, "gap_at_face_eV": 1.19, "tensile_surface_stress_averaged_over_directions_N_per_m": 0.1, "outer_atoms_move_out_from_slab_middle_A": {"Cd": -1.49}}, "structure": {"cell": {"a": 12.924}, "sites": [["Cd", "4a", 0, 0, 0], ["Cd", "24g", 0.0015, 0.25, 0.25], ["Zn", "4b", 0.5, 0.5, 0.5], ["Te", "16e", 0.3804, 0.3804, 0.3804], ["Te", "16e", 0.8749, 0.8749, 0.8749]], "relaxed_in": "r²SCAN+rVV10", "starting_structure": "an ordered model of a disordered alloy, made by putting other elements into a structure from the Materials Project or the Crystallography Open Database and relaxing it with the learned potential PET-OMat", "slab": {"atoms": 48, "thickness_A": 19.4, "surface_cell": {"a": 9.14, "b": 9.14, "gamma": 90.0}}}, "ground_state": {"method": "r²SCAN+rVV10", "program": "dft", "energy_above_hull_meV_per_atom": 7, "magnetic_order": "none"}, "notes_on_the_results": {"notes": ["Relaxing moves Cd atoms by up to 1.5 Å, so the values are of a face that has rearranged, and may no longer end as it was cut.", "The values leave out spin–orbit coupling, which takes the crystal's gap from 1.19 to 0.93 eV, and can move both band edges.", "The remaining notes are on the crystal's structure and ground state.", "The ground state's band edges weren't searched for again with spin–orbit coupling, so its gap with that may be too wide."]}, "run_times": {"this_property": ["The learned potential PET-OMat, first guess at the structure, which DFT may not use (16 atoms): 8 s on 4 vCPUs (AMD EPYC).", "The learned potential PET-OMat, screening and relaxations of candidate slabs, 4 runs (at most 128 atoms): from 57 s (1 face) to 3.3 min (7 faces) on 16 vCPUs, summing to 7.5 min.", "r²SCAN+rVV10 single point, 27 runs: from 14 s (16 atoms, 36 k-points) to 10 min (96 atoms, 20 k-points, cell with vacuum) on 16 vCPUs, summing to 70 min.", "r²SCAN+rVV10 single point, 5 runs: from 27 s (16 atoms, 36 k-points) to 62 s (16 atoms, 72 k-points) on 4 vCPUs (AMD EPYC), summing to 3.7 min.", "r²SCAN+rVV10 relaxation in a fixed cell, 10 runs (4 k-points, cell with vacuum): from 34 s (32 atoms, 6 steps) to 4.4 min (96 atoms, 6 steps) on 16 vCPUs (AMD EPYC), summing to 22 min.", "r²SCAN+rVV10 single point with band energies, 5 runs (cell with vacuum): from 42 s (48 atoms, 9 k-points, bands at 8 k-points) to 9.1 min (96 atoms, 6 k-points, bands at 14 k-points) on 16 vCPUs, summing to 28 min.", "r²SCAN+rVV10 single point with band energies, 2 runs (16 atoms, bands at 1 k-point): 10 s (16 k-points) and 14 s (3×3×3 k-mesh) on 4 vCPUs (AMD EPYC).", "HSE06 single point (16 atoms, 3×3×3 k-mesh): 25 s on 16 vCPUs (AMD EPYC).", "HSE06 single point, 3 runs (cell with vacuum): from 22 min (32 atoms, 4 k-points) to 45 min (48 atoms, 2 k-points) on 16 vCPUs (AMD EPYC), summing to 91 min.", "HSE06 single point, 2 runs (64 atoms, 4 k-points, cell with vacuum): 2.0 to 4.0 h each on 32 vCPUs.", "Together these used 252 vCPU-hours.", "These runs were for 8 cuts of its faces together."]}}